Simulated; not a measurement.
{"formula": "PtSb2", "space_group": "Pa-3", "property": "sound speeds, the Debye temperature, and rough estimates of the thermal conductivity", "method": {"name": "Christoffel's equation for sound, starting from the crystal as relaxed in OFR2", "program": "VASP 6.6.1", "run_in": "OFR2", "by_quantity": ["Debye temperature, longitudinal speed of sound, transverse speed of sound: OFR2, from the elastic constants"], "in_general": "The elastic constants, from strained cells in the ground state's own method, give the speeds and the Debye temperature. Cahill's model gives the conductivity of a glass, and Slack's formula a rough one for the crystal, with no scattering calculated and the anharmonicity guessed from Poisson's ratio. In our test on 51 measured crystals, with r²SCAN's elastic constants, Slack's was typically off by a factor of 2.6, either way. The ground state's own program gives the stresses. Our own scripts fit the elastic constants to them, and apply the published formulas."}, "values": {"longitudinal_sound_speed_of_a_polycrystal_in_km/s": 4.44, "shear_sound_speed_of_a_polycrystal_in_km/s": 2.53, "Debye_mean_of_the_sound_speeds_in_km/s": 2.79, "highest_sound_speed_in_any_direction_in_km/s": 4.77, "lowest_sound_speed_in_any_direction_in_km/s": 2.28, "acoustic_impedance_of_a_polycrystal_in_MRayl": 47.8, "Debye_temperature_from_the_elastic_constants_in_K": 294, "least_lattice_thermal_conductivity_at_300_K_by_Cahill's_model_in_W/(m_K)": 0.62, "lattice_thermal_conductivity_at_300_K_by_Slack's_formula_in_W/(m_K)": null}, "structure": {"cell": {"a": 6.465}, "sites": [["Pt", "4a", 0, 0, 0], ["Sb", "8c", 0.3751, 0.3751, 0.3751]], "relaxed_in": "OFR2", "starting_structure": "a measured one from the Crystallography Open Database"}, "notes_on_the_results": {"notes": ["Sound, from the elastic constants by VASP's OFR2: in a polycrystal 4.44 km/s lengthwise and 2.53 in shear, from a bulk modulus of 120 GPa, a shear modulus of 68.8 GPa and a density of 10.78 g/cm³. Its acoustic impedance is 47.8 MRayl.", "The three waves' speeds in km/s are 4.77, 2.28 and 2.28 along a. Over all directions they range from 2.28 to 4.77.", "Debye temperature: 294 K, from a mean speed of 2.79 km/s, which is over the single crystal's directions and weights the slowest waves most.", "Cahill's model gives 0.62 W/(m K) at 300 K for the conductivity that its lattice would have as a glass, which is roughly the least that it could have.", "In OFR2 it is a metal, whose electrons carry and scatter heat, so Slack's estimate is left out."]}, "run_times": {"this_calculation": ["The learned potential PET-OMat, finite-difference Hessian to precondition DFT's relaxation, 2 runs (12 atoms): 15 s each on 4 vCPUs (AMD EPYC).", "VASP, OFR2 relaxation in a fixed cell for the elastic constants, 2 runs (12 atoms, 9×9×9 k-mesh): 26 min (5 steps) and 34 min (4 steps) on 32 vCPUs.", "Together these used 32 vCPU-hours."]}}